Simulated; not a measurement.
{"formula": "La2TiRh3P4", "space_group": "P-4m2", "property": "optical response and colour of a metal", "method": {"name": "r²SCAN", "program": "dft", "known_error": "In our tests on 21 metals, its reflectance near 633 nm missed the measured one by 4 percentage points in the median, but by 19 to 28 in copper, TiN and AuAl₂, and in an earlier test by 38 in VN."}, "notes": ["The spectrum is that of independent particles, without local fields or spin–orbit coupling. The free electrons' damping isn't calculated, but taken as 0.1 eV. The transitions between bands are smeared by 0.1 eV, and their lifetimes, which would smooth peaks and dips, are left out.", "A reflectance is a flat surface's at normal incidence, and the colour is that of its mirror reflection in daylight. They and ε are means over polarisations. The film is free-standing and has that mean ε, and the sunlight is AM1.5G. The sphere is far smaller than the wavelength, and a value for a range is a mean over photon energy. The dip is the lowest clear local minimum from 390 to 750 nm, and its place is only rough.", "r²SCAN misplaces the f levels of La, so the transitions from or to them are unreliable.", "The lowest plasmon is taken as the first energy at which ε₁ rises through zero with an ε₂ under 2, or under 5 if that zero is sharp. The strongest peak of energy loss can lie far higher. Over 8 eV ε₁ often grazes zero, so the plasmon can be many eV wide, and another zero could have counted. Its energy hasn't been tested against measurement."], "values": {"unscreened_plasma_energy_of_free_electrons_eV": 2.85, "least_unscreened_plasma_energy_over_polarisations_eV": 0.65, "polarisation_of_plasmon_and_onset": "across c", "lowest_plasmon_eV": 16.78, "interband_onset_eV": null, "reflectance_percent": {"450 nm": 42, "550 nm": 51, "633 nm": 47, "650 nm": 45}, "permittivity_at_633_nm": {"ε1": 9.1, "ε2": 18}, "dip_in_reflectance": {"wavelength_nm": 670, "reflectance_percent": 44}, "interband_ε2": {"0.5 eV": 42, "0.75 eV": 40, "1 eV": 23, "1.25 eV": 17, "1.5 eV": 19, "2 eV": 19, "3 eV": 11, "5 eV": 9.9}, "colour_CIELAB": {"L*": 75, "a*": -2, "b*": 7, "C*": 8}, "sunlight_absorbed_by_an_opaque_piece_percent": 50, "daylight_through_a_10_nm_film_percent": 26, "width_of_hyperbolic_range_eV": 0.0, "absorption_of_a_small_sphere_in_water_um2_per_um3": {"400 to 700 nm": 15, "700 to 1350 nm": 6.3}, "mean_interband_ε2_from_800_to_2500_nm": 28}, "structure": {"cell": {"a": 4.219, "c": 9.839}, "sites": [["La", "2g", 0, 0.5, 0.2672], ["Ti", "1a", 0, 0, 0], ["Rh", "1b", 0.5, 0.5, 0], ["Rh", "2g", 0, 0.5, 0.6052], ["P", "1c", 0.5, 0.5, 0.5], ["P", "1d", 0, 0, 0.5], ["P", "2g", 0, 0.5, 0.8617]], "relaxed_in": "r²SCAN", "starting_structure": "a calculated one from the Alexandria database"}, "ground_state": {"method": "r²SCAN", "program": "dft", "energy_above_hull_meV_per_atom": 88, "magnetic_order": "none"}, "notes_on_the_results": {"notes": ["The free electrons' plasma energy is 2.85 eV (3.5 across c and 0.6 along c). The plasmon is given for light polarised across c, where the crystal conducts best. That polarisation's ε₁ first rises through zero at 1.23 eV, but with an ε₂ of 16 that is too damped to count as a plasmon. The lowest zero that is sharp, or has little loss, is the plasmon at 16.78 eV.", "For light polarised across c, the ε₂ of the transitions between bands is already over 1 at 0.3 eV, the lowest energy that is looked at, so no onset is given. A clear window, in which it stays under 1 just above the plasmon, is looked for only where the plasmon lies under 5 eV.", "The absorption of a small sphere of it in water has no strong, clear peak between 0.5 and 5 eV, but rises to 44 μm² per μm³ by 5 eV. The sphere's plasmon needs ε₁ near −3.5 and a small ε₂.", "From 0.3 eV, the lowest energy that is looked at, to 1.22 eV, ε₁ is negative for one polarisation and positive for another, and that is the widest of several such stretches. But to count as hyperbolic it has to be larger in size than ε₂ in both, and no such range is 0.05 eV wide. Within that stretch it comes nearest at 0.30 eV, where ε is −63 + 90i across c and 42 + 26i along c."]}, "run_times": {"this_property": ["r²SCAN single point with independent-particle optics (10 atoms, 384 k-points, 192-point k-mesh for the optics, 149 bands, k·p interpolation between the k-points): 92 s on 4 vCPUs (AMD EPYC)."]}}